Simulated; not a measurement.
{"formula": "BaSrInSn", "space_group": "Amm2", "property": "electric field gradients and quadrupole couplings", "method": {"name": "r²SCAN", "program": "dft", "known_error": "In our tests on 74 crystals, 83 quadrupole couplings of various elements lay typically 10% from the measured ones, and within 25% four times in five, though small ones can be far off."}, "notes": ["The gradients are for atoms at rest. Vzz is the tensor's principal value of largest size. A coupling is the size of eQVzz/h, for the isotope's tabulated quadrupole moment Q (Stone, IAEA, INDC(NDS)-0833, 2021).", "Spin–orbit coupling is left out, which can move the gradients at and beside In and Sn. In our tests it moved some heavy elements' by next to nothing, and Bi's in Bi₂Se₃ by over half."], "caution": "Some of these results are doubtful; see the notes after them.", "values": {"sites": {"Ba": {"Vzz_1e21_V_per_m2": 3.79, "asymmetry": 0.53, "isotope": "137Ba", "quadrupole_coupling_size_MHz": 21.6, "highest_NQR_line_MHz": 11.3}, "Sr": {"Vzz_1e21_V_per_m2": 1.4, "asymmetry": 0.78, "isotope": "87Sr", "quadrupole_coupling_size_MHz": 10.3, "highest_NQR_line_MHz": 1.63}, "In": {"Vzz_1e21_V_per_m2": -3.39, "asymmetry": 0.53, "Vzz_axis": "along c", "isotope": "115In", "quadrupole_coupling_size_MHz": 63.3, "highest_NQR_line_MHz": 10.3}, "Sn": {"Vzz_1e21_V_per_m2": 8.32, "asymmetry": 0.66}}}, "structure": {"cell": {"a": 4.743, "b": 5.057, "c": 12.803}, "sites": [["Ba", "2a", 0, 0, 0], ["Sr", "2b", 0.5, 0, 0.2776], ["In", "2b", 0.5, 0, 0.5762], ["Sn", "2a", 0, 0, 0.7171]], "relaxed_in": "r²SCAN", "starting_structure": "a calculated one from the Alexandria database"}, "ground_state": {"method": "r²SCAN", "program": "dft", "energy_above_hull_meV_per_atom": 33, "magnetic_order": "none"}, "notes_on_the_results": {"notes": ["By Löwdin's projections, In's p orbital along the axis of Vzz holds 0.83 electrons, and the two across it 0.73 each on average. These counts move charge from anions to cations, so they compare only between sites with like neighbours, and to about 0.03 electron. In our tests an imbalance of under 0.2 electron followed the gradient poorly.", "At Ba, Sr and Sn, a coarser mesh of k-points may change the gradient by up to a quarter, or by 0.04 × 10²¹ V/m² where it is small."]}, "run_times": {"this_property": ["r²SCAN single point with electric field gradients, 2 runs (4 atoms): 19 s (2,560 k-points) and 36 s (6,804 k-points) on 16 vCPUs (AMD EPYC).", "r²SCAN single point (4 atoms, 1,408 k-points): 55 s on 4 vCPUs (AMD EPYC).", "Together these used 18 vCPU-minutes."]}}